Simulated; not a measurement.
{"formula": "Sc5Ge3", "space_group": "P6_3/mcm", "property": "relaxed structure and ground state", "method": {"name": "optB86b-vdW", "program": "VASP 6.6.1", "in_general": "The crystal is relaxed with density functional theory in VASP, a plane-wave PAW code, using optB86b-vdW, a nonlocal van der Waals functional, with spin. DFT starts from a learned potential's guess (PET-MAD or PET-OMat) where that lies near the starting structure, and from the starting structure too where the guess goes far. A few collinear magnetic orders are tried wherever a moment survives, and the relaxation keeps the starting symmetry unless such an order lowers it. All this is at 0 K, for perfectly ordered crystals, without zero-point energy, spin–orbit coupling or a Hubbard U. VASP gives the energies, forces and stresses, and our own optimiser moves the atoms and the cell, with the stress corrected for the finite cutoff."}, "values": {"volume_Å3_per_atom": 19.79, "density_g_per_cm3": 4.64, "formation_energy_eV_per_atom": -0.895, "band_gap_eV": 0.0, "magnetic_order": "none"}, "structure": {"cell": {"a": 7.906, "c": 5.848}, "sites": [["Sc", "4d", "1/3", "2/3", 0], ["Sc", "6g", 0.2403, 0, 0.25], ["Ge", "6g", 0.6064, 0, 0.25]], "relaxed_in": "optB86b-vdW", "starting_structure": "a calculated one from the Materials Project", "before_relaxation": {"space_group": "P6_3/mcm", "cell": {"a": 7.943, "c": 5.912}, "sites": [["Sc", "4d", "1/3", "2/3", 0], ["Sc", "6g", 0.2408, 0, 0.25], ["Ge", "6g", 0.6067, 0, 0.25]]}}, "notes_on_the_results": {"notes": ["Relaxed Sc₅Ge₃: space group P6_3/mcm, 16 atoms in the primitive cell, 19.79 Å³ per atom, 4.64 g/cm³", "Neighbours: Sc1 has 6 Ge at 2.84 Å and 8 Sc (2 at 2.92 and 6 at 3.40 Å). Sc2 has 5 Ge (2 at 2.72, 1 at 2.89 and 2 at 3.17 Å) and 10 Sc (2 at 3.29, 4 at 3.40 and 4 at 3.49 Å). Ge has 9 Sc at 2.72 to 3.17 Å. The shortest Ge–Ge distance is 3.37 Å.", "Formation energy: −0.895 eV per atom, from hcp Sc (space group P6_3/mmc) and Ge (space group Fd-3m).", "Magnetism: no moments. No lower state came from starting with parallel spins.", "Band gap (optB86b-vdW): none, so it is a metal. The density of states at the Fermi level, averaged over about 0.1 eV, is 0.57 per eV per atom."]}, "run_times": {"this_calculation": ["VASP, optB86b-vdW single point, 4 runs (16 atoms): from 96 s (96 k-points, light settings) to 3.8 min (175 k-points) on 32 vCPUs, summing to 9.2 min.", "The learned potential PET-OMat, finite-difference Hessian to precondition DFT's relaxation (16 atoms): 11 s on 4 vCPUs (Intel Xeon).", "VASP, optB86b-vdW relaxation (16 atoms, 80 k-points, 3 steps): 7.0 min on 32 vCPUs (AMD EPYC).", "VASP, optB86b-vdW single point with band energies (16 atoms, 175 k-points, bands at 64 k-points): 7.6 min on 32 vCPUs (AMD EPYC).", "Together these used 13 vCPU-hours."]}}